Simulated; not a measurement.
{"formula": "CrV3Se8", "space_group": "R-3m", "property": "magnetocrystalline anisotropy and orbital moments", "method": {"name": "r²SCAN with spin–orbit coupling, in the projected form, by second variation, summed by tetrahedra, without the spins' canting", "program": "dft", "known_error": "On 20 ferromagnetic metals in our tests, given their measured structures and orders, it had the measured easy direction for 16 and the anisotropy constant within a factor of two for 10, but another order can reverse its sign. r²SCAN has no unique form for spins that can tilt. On 60 random magnets with small cells, in the DFT code but with smearing, older PAW data and coarser k-meshes, the spin–orbit part in its multicollinear form, which we trust less, differed from the projected form's by a median of 21%, and had the other sign for 6."}, "notes": ["In the calculated order, spins are opposed in all of the Cr–V pairs at 3.38 Å and in none of the V–V pairs at 3.38 Å. The real crystal's pattern can be another.", "The anisotropy is for 0 K, and includes the dipolar energy. We haven't tested the orbital moments against measurements.", "An element's sites are numbered as they come in the structure.", "The remaining notes are on the crystal's structure and ground state.", "Without a U, r²SCAN+rVV10 can turn an insulating sulfide or selenide with moments into a metal, as r²SCAN did GaV₄S₈ in our tests, though most such metals had no gap in HSE06 either.", "r²SCAN+rVV10 can give a metal moments that are too large, or that the real one lacks, and can choose the wrong order."], "caution": "The crystal's structure or ground state is in some doubt; see the notes after the results.", "structure": {"cell": {"a": 6.758, "c": 18.969}, "sites": [["Cr", "3a", 0, 0, 0], ["V", "9e", 0.5, 0, 0], ["Se", "6c", 0, 0, 0.2522], ["Se", "18h", 0.1662, 0.8338, 0.0816]], "relaxed_in": "r²SCAN+rVV10", "starting_structure": "a calculated one from the Alexandria database"}, "values": {"anisotropy_constant_MJ_per_m3": 0.81, "anisotropy_energy_meV_per_magnetic_atom": 0.32, "easy_axis": "c", "direction_is_clear_of_the_k_point_error": true, "orbital_moments_μB": {"spins along c": {"Cr": -0.015, "V": -0.023, "Se1": 0.002}, "spins along a": {"Cr": 0.007, "V": -0.018, "Se1": 0.005}}}, "ground_state": {"method": "r²SCAN+rVV10", "program": "dft", "energy_above_hull_meV_per_atom": 35, "magnetic_order": "ferrimagnetic", "kind_of_order_is_decided_in_this_method": false}, "notes_on_the_results": {"notes": ["Spin–orbit coupling is added to the collinear state by second variation. In r²SCAN the spin moments within atomic spheres are Cr −2.52, V 1.11, Se1 −0.09, Se2 −0.05 μB. The magnetic atoms are taken to be those of Cr and V.", "The easy axis is c. Spins at right angles to it, along a, cost 0.317 meV per magnetic atom more, so K = 0.81 MJ/m³, to within about 0.06 from the k-points and how they are summed.", "In meV per magnetic atom, the energy along a less that along c is made of +0.290 from spin–orbit coupling in second variation with smearing, +0.022 from removing the smearing and +0.005 from the dipolar fields between the atoms (without a sample's shape). Half the change in each element's spin–orbit energy is Cr +0.035, V +0.044, Se +0.174. That splits what two elements cause together equally between them, and would add up to the first part if second order were exact.", "Orbital moments are means over a site's atoms, projected on orthogonalised (Löwdin) atomic orbitals, in second variation, and positive where parallel to the atom's spin.", "The dipolar part is summed over the spin density of the run without spin–orbit coupling. It leaves out each atom's field on itself, taking an atom to be all the points that lie nearest to it.", "In its projected form, r²SCAN sees the spin density only along the direction that is being tested, so a tilt of the spins away from that direction has no exchange field. Symmetry lets the spins cant when they lie along some of these directions. The projected form leaves out the energy of that canting, which can exceed the whole anisotropy, and reverse its sign.", "The finest k-mesh has 1,568 points. The directions' energies are summed on it by tetrahedra, which have no smearing but converge more slowly with the k-mesh. The density, the spin and orbital moments and the elements' shares have a Gaussian smearing of 0.1 eV. The PAW data and the cutoff, of 528 eV, are the defaults of the DFT code.", "The remaining notes are on the crystal's structure and ground state.", "The magnetic order is undecided, since the lowest states are too close to rank with confidence.", "Against the structure on which the magnetic orders were first compared, the lowest one's relaxation strains the crystal by up to 1.3%."]}, "run_times": {"this_property": ["r²SCAN single point (12 atoms, 196 k-points, spin-polarised): 33 s on 4 vCPUs (Intel Xeon).", "NumPy and SciPy, dipolar sum over the spin density: 7 s on 4 vCPUs (Intel Xeon).", "r²SCAN single point with force-theorem magnetic anisotropy, continued from the converged state (12 atoms, 196 k-points, 1,568-point k-mesh for the non-self-consistent bands, spin-polarised): 4.0 min on 4 vCPUs (Intel Xeon).", "Together these used 19 vCPU-minutes."]}}